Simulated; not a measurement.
{"title": "The residual resistivity of Al2Ca (C15) with vacancies on sites of Al, 5.9 for each 100 of all its sites, which is 9% of its Al sites", "composition, at.%": {"Ca": 35.4, "Al": 64.6}, "the perfect crystal": "Al2Ca (C15), Fd-3m (227)", "series": ["The residual resistivity of Al2Ca (C15) with vacancies on sites of Al", "The residual resistivity of Al2Ca (C15) with defects, about 6 for each 100 of all the crystal's sites", "The residual resistivity of aluminides with vacancies on sites of Al, about 6 for each 100 of all the crystal's sites"], "method": "The Kubo–Greenwood formula, summed by our own script on the levels and velocities of plane-wave PAW DFT in VASP 6.6.1, in r²SCAN, PBEsol and LDA, all on structures that PBEsol relaxed at 400 eV on 2×2×2 k-points. Each method has one self-consistent run on each cell, on 8 other inequivalent k-points, at 400 eV, with a Gaussian smearing of 0.1 eV and the PBE PAW datasets Al and Ca_sv. The runs have no spin, and no moments were tried. A periodic cell conducts perfectly by itself, so each one's conductivity, as a mean over directions, was summed with an added scattering rate η of 0.1 to 0.5 eV (a Lorentzian's half width), and fitted to 1/(ρ + aη) + cη. The result is the cells' mean ρ, and the extrapolation is our own. The atoms are at rest, so it leaves out phonons, as well as grain boundaries, surfaces, spin–orbit coupling and localisation beyond the cell.", "structures found by": "Three supercells of different shapes each had 68 Ca and 136 Al sites. In each, 12 random Al atoms were taken out. Each cell was shaken and relaxed on the learned potential PET-MAD, and PBEsol then relaxed its atoms and its cell. The disorder is frozen in, and wasn't annealed. We didn't calculate whether the crystal would hold so much, or would hold it in this form, so a real film may instead have other defects, clusters or a second phase.", "our tests": "We compared about 680 of our results with about 3 defects for each 100 sites, in PBEsol, with the dilute limit by another method and program, which they needn't match exactly. In hosts with ample carriers, about 530 defects with no spin gave a median of 0.99 times that limit, with four fifths between 0.78 and 1.22 times, and all between 0.3 and 2.5. Another 70 weak scatterers, whose limit is under 5 µΩ·cm, gave 0.8 to 2.3 times, and 34 that were run with spin 0.2 to 1.9. In semimetals and other hosts with few carriers, 46 gave 0.1 to 3.3 times. That leaves out the cases that we call unresolved and ten whose guests lay in another place, and no larger amount was compared. The functionals share these errors, so their spread is no bound on them.", "lab check": "This method narrowly passed its lab check on crystals. r²SCAN (or PBEsol, for three with moments) was off by a factor of 1.32 on average, where our limit for passing is 1.35, against the measured residual resistivities of 21 crystals with 2 to 26% of vacancies or solutes. It gave 0.6 to 1.3 times the measured value, but 3.5 times for one nitride whose perfect crystal is unstable. It put in the right order all ten pairs that differ only in amount, and whose measured values differ by over 20%. None had interstitials or exchanged atoms, and none was of NiAl, TiN, Ru, Mo, Rh or Ir.", "results": {"r²SCAN": {"the residual resistivity, in µΩ·cm": 63.6, "the same from each cell alone, µΩ·cm": [63.2, 59.0, 68.7], "the same from η of 0.2 to 0.6 eV, µΩ·cm": 65.3, "the same for the perfect crystal, which should give zero, µΩ·cm": 1.8, "states at the Fermi level, per eV and atom": 0.47, "the perfect crystal's states there": 0.38}, "PBEsol": {"the residual resistivity, in µΩ·cm": 56.3, "the same from each cell alone, µΩ·cm": [56.2, 52.7, 60.0], "the same from η of 0.2 to 0.6 eV, µΩ·cm": 58.1, "the same for the perfect crystal, which should give zero, µΩ·cm": 2.1, "states at the Fermi level, per eV and atom": 0.53, "the perfect crystal's states there": 0.42}, "LDA": {"the residual resistivity, in µΩ·cm": 56.1, "the same from each cell alone, µΩ·cm": [56.1, 52.5, 59.8], "the same from η of 0.2 to 0.6 eV, µΩ·cm": 57.9, "the same for the perfect crystal, which should give zero, µΩ·cm": 2.2, "states at the Fermi level, per eV and atom": 0.54, "the perfect crystal's states there": 0.43}}, "the methods' range, as % of their mean": 13, "the resistivity over the number of defects for each 100 of all the sites, µΩ·cm": {"r²SCAN": 11, "PBEsol": 9.6, "LDA": 9.5}, "each element's rough share of the states at the Fermi level within the atoms' spheres, in r²SCAN, %": {"Ca": 48, "Al": 52}, "the relaxed cells, in PBEsol": {"density, g/cm³": 2.37, "the perfect crystal's density, g/cm³": 2.49, "swelling over the perfect crystal with as many sites, % by volume (unsure by 0.5 points or more)": -0.3, "the largest principal strain of any cell against the perfect crystal, at equal volumes, % (unsure by up to 2 points)": 0.2, "rms move of the atoms from their sites, Å": 0.04, "shortest and typical distance from an atom of the first element to the nearest of the second, Å": {"Ca–Ca": [3.36, 3.42], "Ca–Al": [3.23, 3.26], "Al–Al": [2.73, 2.78]}}, "the first cell": {"vectors, Å": [[3.948, -11.891, 7.933], [-11.901, -7.939, -3.956], [7.949, -7.928, -15.892]], "atoms, Å": [["Al", 0.95, -14.85, -14.89], ["Al", 0.98, -12.87, -12.92], ["Al", 2.98, -14.87, -12.92], ["Al", 2.98, -12.88, -14.9], ["Al", 4.96, -10.89, -14.9], ["Al", 4.98, -8.92, -12.87], ["Al", 6.94, -10.89, -12.9], ["Al", 6.96, -8.92, -14.9], ["Al", 1.0, -18.83, -10.91], ["Al", 0.98, -16.85, -8.94], ["Al", 3.01, -18.79, -8.94], ["Al", 2.99, -16.85, -10.93], ["Al", 4.96, -14.85, -10.94], ["Al", 4.96, -12.87, -8.95], ["Al", 6.94, -14.87, -8.94], ["Al", 6.95, -12.88, -10.93], ["Al", -2.96, -18.84, -14.89], ["Al", -2.97, -16.83, -12.92], ["Al", -0.97, -18.84, -12.93], ["Al", -1.0, -16.8, -14.88], ["Al", 0.93, -22.79, -6.91], ["Al", 0.95, -20.86, -4.97], ["Al", -1.03, -10.91, -12.91], ["Al", 4.95, -18.81, -6.98], ["Al", 4.96, -16.8, -4.99], ["Al", 6.89, -16.82, -6.96], ["Al", 8.94, -14.88, -6.97], ["Al", -2.95, -20.77, -8.95], ["Al", -1.03, -22.79, -8.89], ["Al", -0.98, -20.8, -10.91], ["Al", -2.98, -14.86, -10.92], ["Al", -2.98, -12.9, -8.93], ["Al", -0.98, -14.85, -8.94], ["Al", -1.0, -12.88, -10.93], ["Al", 0.99, -10.89, -10.93], ["Al", 0.96, -8.92, -8.95], ["Al", 2.99, -10.89, -8.95], ["Al", 3.01, -8.92, -10.92], ["Al", 4.98, -6.97, -10.92], ["Al", -6.94, -12.88, -12.92], ["Al", -4.97, -14.89, -12.91], ["Al", -4.99, -12.83, -14.86], ["Al", -2.97, -18.82, -6.98], ["Al", -2.98, -16.83, -4.96], ["Al", -1.0, -18.82, -4.96], ["Al", -1.01, -16.86, -6.95], ["Al", 0.99, -14.86, -6.96], ["Al", 1.01, -12.9, -4.97], ["Al", 3.03, -14.85, -5.0], ["Al", 2.99, -12.88, -6.96], ["Al", 4.96, -10.89, -6.95], ["Al", 4.94, -8.93, -4.97], ["Al", -4.91, -18.81, -8.95], ["Al", -4.94, -16.86, -10.9], ["Al", 0.99, -18.85, -2.95], ["Al", 0.99, -16.9, -0.98], ["Al", -1.02, -6.99, -8.94], ["Al", 4.97, -14.86, -3.0], ["Al", 4.91, -12.95, -1.0], ["Al", 6.88, -14.89, -0.99], ["Al", -2.96, -10.91, -6.96], ["Al", -2.98, -8.93, -4.95], ["Al", -0.98, -10.89, -4.96], ["Al", -1.01, -8.94, -6.99], ["Al", 1.03, -4.92, -4.95], ["Al", 2.97, -6.88, -4.96], ["Al", 2.98, -4.93, -6.91], ["Al", -6.97, -10.9, -10.88], ["Al", -2.97, -20.76, -1.02], ["Al", -4.97, -10.93, -8.91], ["Al", -1.01, -20.79, -2.98], ["Al", -2.95, -14.87, -3.01], ["Al", -2.98, -12.9, -0.98], ["Al", -1.0, -14.87, -0.98], ["Al", -0.98, -12.9, -2.99], ["Al", 1.0, -10.92, -2.97], ["Al", 1.0, -8.94, -0.98], ["Al", 2.98, -10.95, -0.99], ["Al", 2.99, -8.92, -2.97], ["Al", -6.97, -14.87, -6.93], ["Al", -6.94, -12.9, -4.94], ["Al", -4.92, -14.88, -4.97], ["Al", -4.95, -12.91, -6.93], ["Al", -2.95, -18.83, 0.95], ["Al", -4.96, -6.95, -5.0], ["Al", -0.98, -16.9, 0.96], ["Al", 1.03, -14.9, 0.95], ["Al", 2.96, -14.88, 2.93], ["Al", 2.97, -12.94, 0.95], ["Al", -6.92, -16.9, -0.93], ["Al", -4.97, -18.83, -0.91], ["Al", -6.9, -10.93, -2.99], ["Al", -4.94, -10.93, -1.02], ["Al", -4.97, -8.98, -2.98], ["Al", -2.99, -6.94, -2.97], ["Al", -2.99, -4.96, -1.0], ["Al", -1.01, -6.95, -1.0], ["Al", -1.0, -4.95, -2.96], ["Al", 0.96, -2.99, -2.93], ["Al", -10.92, -8.99, -4.92], ["Al", -8.97, -10.93, -4.93], ["Al", -6.93, -14.89, 1.0], ["Al", 1.0, -20.82, -12.9], ["Al", -4.99, -14.87, 3.05], ["Al", -4.96, -12.91, 1.0], ["Al", -2.98, -10.91, 0.99], ["Al", 4.97, -16.86, -12.91], ["Al", -1.01, -10.9, 3.02], ["Al", -0.99, -8.93, 0.99], ["Al", 0.99, -6.96, 1.0], ["Al", 8.94, -12.88, -12.91], ["Al", -8.92, -14.89, -1.0], ["Al", -8.93, -12.89, -2.97], ["Al", 4.9, -22.79, -10.89], ["Al", 4.97, -20.77, -8.96], ["Al", 2.98, -10.9, -16.88], ["Al", -1.02, -12.85, 4.97], ["Al", 0.94, -10.89, 4.98], ["Al", 8.93, -16.85, -8.94], ["Al", 10.91, -18.82, -8.94], ["Al", 2.99, -8.95, 4.95], ["Al", -2.9, -14.89, -18.87], ["Al", -0.96, -14.89, -16.9], ["Al", 2.99, -24.79, -10.93], ["Ca", 3.97, -11.87, -11.92], ["Ca", 5.98, -9.93, -9.92], ["Ca", -3.96, -15.86, -15.88], ["Ca", -2.02, -13.84, -13.88], ["Ca", 3.94, -15.82, -7.97], ["Ca", 5.99, -13.85, -6.01], ["Ca", -3.95, -19.82, -11.91], ["Ca", -1.95, -17.8, -9.96], ["Ca", 0.01, -15.85, -11.93], ["Ca", 1.99, -13.86, -9.94], ["Ca", 3.96, -19.83, -3.96], ["Ca", 5.95, -17.83, -2.01], ["Ca", 7.93, -15.86, -3.99], ["Ca", -2.04, -21.78, -5.94], ["Ca", -0.03, -19.83, -7.93], ["Ca", 1.99, -17.83, -5.97], ["Ca", 0.01, -11.88, -7.95], ["Ca", 1.99, -9.91, -5.95], ["Ca", 3.97, -7.92, -7.96], ["Ca", -5.97, -13.89, -9.91], ["Ca", -4.01, -11.93, -11.89], ["Ca", -2.01, -9.94, -9.97], ["Ca", -0.01, -15.86, -3.97], ["Ca", 1.96, -13.91, -2.01], ["Ca", 3.97, -11.9, -3.97], ["Ca", -5.95, -17.85, -5.99], ["Ca", -3.97, -15.87, -7.93], ["Ca", -1.95, -13.86, -5.99], ["Ca", 3.96, -15.92, -0.01], ["Ca", 5.91, -13.88, 1.97], ["Ca", -3.99, -19.82, -3.94], ["Ca", -1.95, -17.82, -2.0], ["Ca", 0.0, -7.93, -3.95], ["Ca", 1.97, -5.95, -1.99], ["Ca", -7.91, -11.86, -7.9], ["Ca", -5.94, -9.92, -5.94], ["Ca", -3.96, -7.99, -7.94], ["Ca", -2.0, -5.95, -5.96], ["Ca", 0.01, -11.91, -0.01], ["Ca", 1.98, -9.91, 1.98], ["Ca", -7.94, -15.87, -3.95], ["Ca", -5.95, -13.89, -1.97], ["Ca", -3.94, -11.96, -3.99], ["Ca", -1.99, -9.92, -1.98], ["Ca", -0.03, -15.88, 3.97], ["Ca", 1.96, -13.88, 5.96], ["Ca", 3.93, -11.91, 3.98], ["Ca", -5.98, -17.85, 2.01], ["Ca", -3.96, -15.87, 0.03], ["Ca", -2.0, -13.87, 2.0], ["Ca", -3.97, -7.94, -0.01], ["Ca", 5.95, -13.88, -13.91], ["Ca", -0.04, -4.0, 0.03], ["Ca", -9.92, -9.92, -1.98], ["Ca", -7.92, -7.98, -4.0], ["Ca", -5.96, -5.95, -1.97], ["Ca", 3.97, -19.83, -11.91], ["Ca", 5.96, -17.78, -9.93], ["Ca", 7.95, -15.87, -11.93], ["Ca", -1.97, -21.81, -13.9], ["Ca", -7.93, -11.92, 0.01], ["Ca", 1.99, -17.85, -13.9], ["Ca", 7.92, -19.81, -7.96], ["Ca", 9.92, -17.83, -5.97], ["Ca", 0.02, -23.8, -11.91], ["Ca", 1.96, -21.77, -9.89], ["Ca", 0.01, -11.91, -15.89], ["Ca", 1.99, -9.91, -13.9]]}, "run_times": ["relaxations with the learned potential PET-MAD, and not DFT, 4 runs (192 to 204 atoms): 17 to 26 s each on 4 vCPUs (Intel Xeon).", "PBEsol relaxation, in VASP, 4 runs (192 to 204 atoms): 811 to 2,515 s each on 32 vCPUs (AMD EPYC, Intel Xeon).", "r²SCAN single point with optical matrix elements, in VASP, 6 runs (192 to 204 atoms): 2,422 to 4,468 s each on 32 vCPUs (AMD EPYC, Intel Xeon).", "PBEsol single point with optical matrix elements, in VASP, 6 runs (192 to 204 atoms): 931 to 2,135 s each on 32 vCPUs (AMD EPYC, Intel Xeon).", "LDA single point with optical matrix elements, in VASP, 6 runs (192 to 204 atoms): 1,117 to 2,571 s each on 32 vCPUs (AMD EPYC)."]}